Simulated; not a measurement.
{"formula": "WO3", "space_group": "P2_1/c", "property": "shifts of the vibrations at Γ with pressure", "method": {"name": "harmonic modes at Γ, from force constants by perturbation theory in r²SCAN, in cells with 2% less and more volume, with the shape and atoms relaxed", "program": "The DFT code, with our own scripts for the modes and their slopes", "known_error": "In our tests on 14 insulators without moments, half of 62 measured slopes, all under 10 cm⁻¹ per GPa, were met within 0.4, and nine in ten within 1.1."}, "notes": ["A Grüneisen parameter is −d ln ν/d ln V, and a slope is that times the frequency over the bulk modulus, both at zero pressure and 0 K.", "In our tests, two codes' Grüneisen parameters differed by up to 0.15 for lines above 170 cm⁻¹, and mostly by up to 0.4 for those from 90 to 150, and none under 90 was compared. For a line near 90 cm⁻¹ that pressure softens fast, they were −5.9 and −4.4.", "Polar modes are taken at their transverse frequencies.", "The cell's angles change too, so the axes' changes needn't add up to the volume's.", "The values leave out spin–orbit coupling.", "The remaining notes are on the crystal's structure and ground state.", "The gap in r²SCAN is typically 20 to 30% too narrow, by our tests."], "values": {"highest_mode_slope_cm-1_per_GPa": -0.7, "highest_mode_gruneisen_parameter": -0.03, "least_gruneisen_parameter_of_modes_from_50_cm-1": -2.2, "modes": [{"frequency_cm-1": 57, "symmetry": "Ag", "allowed_in": "Raman", "gruneisen_parameter": 2.6, "slope_cm-1_per_GPa": 3.8, "kinetic_energy_and_motion": "W 73%, O 27%"}, {"frequency_cm-1": 177, "symmetry": "Bu", "allowed_in": "infrared", "gruneisen_parameter": -2.2, "slope_cm-1_per_GPa": -9.8, "kinetic_energy_and_motion": "O 70%, W 30%"}, {"frequency_cm-1": 259, "symmetry": "Ag", "allowed_in": "Raman", "gruneisen_parameter": 0.23, "slope_cm-1_per_GPa": 1.5, "kinetic_energy_and_motion": "O 94%"}, {"frequency_cm-1": 299, "symmetry": "Ag", "allowed_in": "Raman", "gruneisen_parameter": 1.35, "slope_cm-1_per_GPa": 10.2, "kinetic_energy_and_motion": "O 97%"}, {"frequency_cm-1": 374, "symmetry": "Ag", "allowed_in": "Raman", "gruneisen_parameter": 0.97, "slope_cm-1_per_GPa": 9.2, "kinetic_energy_and_motion": "O 70%, W 30%"}, {"frequency_cm-1": 430, "symmetry": "Ag", "allowed_in": "Raman", "gruneisen_parameter": 0.2, "slope_cm-1_per_GPa": 2.1, "kinetic_energy_and_motion": "O 99%"}, {"frequency_cm-1": 648, "symmetry": "Ag", "allowed_in": "Raman", "gruneisen_parameter": 0.17, "slope_cm-1_per_GPa": 2.7, "kinetic_energy_and_motion": "O 98%; stretches W–O"}, {"frequency_cm-1": 719, "symmetry": "Ag", "allowed_in": "Raman", "gruneisen_parameter": 0.32, "slope_cm-1_per_GPa": 5.8, "kinetic_energy_and_motion": "O 93%; stretches W–O"}, {"frequency_cm-1": 806, "symmetry": "Ag", "allowed_in": "Raman", "gruneisen_parameter": 0.12, "slope_cm-1_per_GPa": 2.4, "kinetic_energy_and_motion": "O 95%; stretches W–O"}, {"frequency_cm-1": 1071, "symmetry": "Bg", "allowed_in": "Raman", "gruneisen_parameter": -0.03, "slope_cm-1_per_GPa": -0.7, "kinetic_energy_and_motion": "O 99%; stretches W–O"}], "other_modes_as_cm-1_and_gruneisen_parameter": [[61, 0.4], [80, 8.4], [88, 4.5], [128, 6.4], [144, 0.3], [168, 0.1], [179, 4.82], [186, -1.72], [194, 1.95], [201, -0.78], [219, -0.41], [241, -1.01], [260, 0.37], [269, 0.64], [270, 0.55], [279, -0.18], [302, 0.63], [317, 0.49], [326, 0.29], [346, 1.36], [346, 0.51], [370, 1.08], [373, 1.33], [420, 0.97]], "bulk_modulus_GPa": 40, "percent_change_of_axes_for_1_percent_of_volume": {"a": 0.17, "b": 0.48, "c": 0.34}}, "structure": {"cell": {"a": 5.285, "b": 5.193, "c": 7.741, "beta": 91.37}, "sites": [["W", "4e", 0.2458, 0.2351, 0.2139], ["O", "4e", 0.0394, 0.5371, 0.2827], ["O", "4e", 0.2482, 0.1848, 0.4941], ["O", "4e", 0.4688, 0.5314, 0.7173]], "relaxed_in": "r²SCAN", "starting_structure": "a calculated one from the Materials Project"}, "ground_state": {"method": "r²SCAN", "program": "dft", "energy_above_hull_meV_per_atom": 0, "magnetic_order": "none"}, "notes_on_the_results": {"notes": ["11 more frequencies, from 427 to 1038 cm⁻¹, aren't listed.", "A separate calculation of its harmonic spectrum, by frozen waves, found no imaginary mode at its own wavevectors."]}, "run_times": {"this_property": ["r²SCAN relaxation in a fixed cell, 9 runs (16 atoms, 200 k-points): from 13 s (1 step) to 74 s (9 steps) on 16 vCPUs, summing to 7.0 min.", "r²SCAN DFPT Γ-point phonons with their ground state, 3 runs (16 atoms, 72 k-points): 5.2 to 7.3 min each on 16 vCPUs, summing to 19 min.", "Together these used 7.1 vCPU-hours."]}}